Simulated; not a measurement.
{"series": "Capture at the levels of Al_Hf–Y_Hf in monoclinic HfO₂", "what_changes": "the charge", "about": "These values are gathered from the members' own records, and the series may have further members that aren't given here. A pair of members is compared in the methods that have both. The methods disagree on it if two put it in opposite orders, each by more than any stated margin, and it's otherwise too close to tell if one is within that margin. Signs are counted likewise. A percentage is null where the mean size is within the margin. Agreement between methods doesn't show that they're right.", "quantities": [{"quantity": "the level above the valence band, in eV", "methods_and_checks": ["DFT, in supercells of 120 to 224 sites, with the screened hybrid HSE06, r²SCAN with 1/ε∞ of exact exchange (DD-r²SCAN), the middle-range hybrid HISS and plain r²SCAN. Each has its own band edges and its own curves, along the line between the two charges' minima. A small v is a vacancy. HSE06's levels passed their lab check, missing 55 measured ones, mostly in Si, Ge and GaN, by 0.13 eV on average (10% of the gap), while HISS's and r²SCAN's failed it. HSE06's differences within a host missed by 0.14 eV, nearly their own mean size, its only three in oxides were about 0.4 eV too shallow, and no gate oxide or silicon nitride was checked."], "members": [{"member": "(0/-1)", "note": "-1 is never the stable charge. Its own record has further notes.", "HSE06": 1.68, "DD-r²SCAN": 1.95, "HISS": 2.3, "r²SCAN": 0.61}, {"member": "(-1/-2)", "note": "-1 is never the stable charge.", "HSE06": 1.3, "DD-r²SCAN": 1.74, "HISS": 1.75, "r²SCAN": 0.65}], "agreement": {"margin": 0.03, "all methods": {"on_each_member's_sign": {"disagree": 0}, "on_each_pair's_order": {"agree": 0}}, "DD-r²SCAN against HSE06": {"on_each_member's_sign": {"disagree": 0}, "on_each_pair's_order": {"disagree": 0}, "mean_difference": 0.355, "mean_absolute_difference_as_percent_of_the_mean_size": 23.8, "mean_absolute_difference_in_changes_between_members_as_percent_of_their_mean_size": 44.7}, "HISS against HSE06": {"on_each_member's_sign": {"disagree": 0}, "on_each_pair's_order": {"disagree": 0}, "mean_difference": 0.535, "mean_absolute_difference_as_percent_of_the_mean_size": 35.9, "mean_absolute_difference_in_changes_between_members_as_percent_of_their_mean_size": 44.7}, "r²SCAN against HSE06": {"on_each_member's_sign": {"disagree": 0}, "on_each_pair's_order": {"agree": 0}, "mean_absolute_difference_as_percent_of_the_mean_size": 57.7, "mean_absolute_difference_in_changes_between_members_as_percent_of_their_mean_size": 110.5}}}, {"quantity": "the mean of the two charges' relaxation energies, in eV", "methods_and_checks": ["DFT, in supercells of 120 to 224 sites, with the screened hybrid HSE06, r²SCAN with 1/ε∞ of exact exchange (DD-r²SCAN), the middle-range hybrid HISS and plain r²SCAN. Each has its own band edges and its own curves, along the line between the two charges' minima. A small v is a vacancy. These missed their lab check: 20 in HSE06, mostly in GaN, were too large by 0.17 eV on average (53% of their mean), as an offset and not a factor, though changes within a host were good to 28%."], "members": [{"member": "(0/-1)", "note": "-1 is never the stable charge. Its own record has further notes. HSE06's and DD-r²SCAN's rest on an extended curve. In r²SCAN the relaxation energy of Al_Hf–Y_Hf(0) is from a calculated point that the curves leave out, where the carrier has partly spread.", "HSE06": 3.43, "DD-r²SCAN": 3.57, "HISS": 3.89}, {"member": "(-1/-2)", "note": "-1 is never the stable charge. HSE06's, DD-r²SCAN's and r²SCAN's rest on an extended curve.", "HSE06": 1.44, "DD-r²SCAN": 1.53, "HISS": 1.63, "r²SCAN": 1.14}]}, {"quantity": "the classical barrier to capturing an electron, in eV, where the level is in the gap and the curves give one under 2.5", "methods_and_checks": ["DFT, in supercells of 120 to 224 sites, with the screened hybrid HSE06, r²SCAN with 1/ε∞ of exact exchange (DD-r²SCAN), the middle-range hybrid HISS and plain r²SCAN. Each has its own band edges and its own curves, along the line between the two charges' minima. A small v is a vacancy. These missed their lab check: half of 16 in HSE06 were 0.12 to 2.3 eV where the measured activation energy is under 0.09, so a high one doesn't show that the real capture is slow."], "members": [{"member": "(0/-1)", "note": "-1 is never the stable charge. Its own record has further notes. HSE06's, DD-r²SCAN's and HISS's rest on an extended curve.", "HSE06": 0.0, "DD-r²SCAN": 0.01, "HISS": 0.01, "r²SCAN": 0.0}, {"member": "(-1/-2)", "note": "-1 is never the stable charge."}]}, {"quantity": "the classical barrier to capturing a hole, in eV, where the level is in the gap and the curves give one under 2.5", "methods_and_checks": ["DFT, in supercells of 120 to 224 sites, with the screened hybrid HSE06, r²SCAN with 1/ε∞ of exact exchange (DD-r²SCAN), the middle-range hybrid HISS and plain r²SCAN. Each has its own band edges and its own curves, along the line between the two charges' minima. A small v is a vacancy. These missed their lab check: half of 16 in HSE06 were 0.12 to 2.3 eV where the measured activation energy is under 0.09, so a high one doesn't show that the real capture is slow."], "members": [{"member": "(0/-1)", "note": "-1 is never the stable charge. Its own record has further notes. r²SCAN's rests on an extended curve."}, {"member": "(-1/-2)", "note": "-1 is never the stable charge. HSE06's, DD-r²SCAN's, HISS's and r²SCAN's rest on an extended curve.", "HSE06": 0.0, "DD-r²SCAN": 0.05, "HISS": 0.04, "r²SCAN": 0.02}]}]}